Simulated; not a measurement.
{"formula": "Ni7Ge4", "space_group": "Imm2", "property": "electric field gradients and quadrupole couplings", "method": {"name": "r²SCAN", "program": "our DFT code", "known_error": "In our tests on 74 crystals, 83 quadrupole couplings of various elements lay typically 10% from the measured ones, and within 25% four times in five, though small ones can be far off."}, "notes": ["The gradients are for atoms at rest. Vzz is the tensor's principal value of largest size. A coupling is the size of eQVzz/h, for the isotope's tabulated quadrupole moment Q (Stone, IAEA, INDC(NDS)-0833, 2021). A site's number counts its element's sites in the structure's order.", "The gradient at Ni1, Ni2, Ni3 and Ni4 is less sure than the known error says. In our repeats of gradients over 0.3 × 10²¹ V/m² that passed our other checks, our DFT code's and VASP's sizes differed by over a quarter at 17 of 48 sites of Ni and 12 of 44 of Ir, against 4% of all others."], "caution": "Some of these results are doubtful; see the notes after them.", "values": {"sites": {"Ni1": {"Vzz_1e21_V_per_m2": -1.42, "asymmetry": 0.8, "isotope": "61Ni", "quadrupole_coupling_size_MHz": 5.54, "highest_NQR_line_MHz": 3.05}, "Ni2": {"Vzz_1e21_V_per_m2": -1.41, "asymmetry": 0.04, "isotope": "61Ni", "quadrupole_coupling_size_MHz": 5.51, "highest_NQR_line_MHz": 2.76}, "Ni3": {"Vzz_1e21_V_per_m2": 1.18, "asymmetry": 0.2, "isotope": "61Ni", "quadrupole_coupling_size_MHz": 4.61, "highest_NQR_line_MHz": 2.32}, "Ni4": {"Vzz_1e21_V_per_m2": -1.24, "asymmetry": 0.22, "isotope": "61Ni", "quadrupole_coupling_size_MHz": 4.84, "highest_NQR_line_MHz": 2.44}, "Ge1": {"Vzz_1e21_V_per_m2": 7.88, "asymmetry": 0.62, "Vzz_axis": "along a", "isotope": "73Ge", "quadrupole_coupling_size_MHz": 37.3, "highest_NQR_line_MHz": 6.02}, "Ge2": {"Vzz_1e21_V_per_m2": -9.14, "asymmetry": 0.19, "Vzz_axis": "along a", "isotope": "73Ge", "quadrupole_coupling_size_MHz": 43.3, "highest_NQR_line_MHz": 7.2}, "Ge3": {"Vzz_1e21_V_per_m2": 12.9, "asymmetry": 0.01, "Vzz_axis": "along b (towards a neighbouring Ni)", "isotope": "73Ge", "quadrupole_coupling_size_MHz": 61.0, "highest_NQR_line_MHz": 10.2}}}, "structure": {"cell": {"a": 3.91, "b": 9.964, "c": 6.798}, "sites": [["Ni", "2a", 0, 0, 0], ["Ni", "4d", 0, 0.1245, 0.3368], ["Ni", "4d", 0, 0.2433, 0.6673], ["Ni", "4d", 0, 0.3778, 0.3288], ["Ge", "2a", 0, 0, 0.6512], ["Ge", "2b", 0, 0.5, 0.6939], ["Ge", "4d", 0, 0.2484, 0.0005]], "relaxed_in": "r²SCAN", "starting_structure": "a calculated one from the Materials Project"}, "ground_state": {"method": "r²SCAN", "program": "our DFT code", "energy_above_hull_meV_per_atom": 26, "magnetic_order": "none"}, "notes_on_the_results": {"notes": ["By Löwdin's projections, Ge1's p orbital along the axis of Vzz holds 0.96 electrons, and the two across it 1.05 each on average; Ge2's p orbital along the axis of Vzz holds 1.12 electrons, and the two across it 1.00 each on average; Ge3's p orbital along the axis of Vzz holds 0.92 electrons, and the two across it 1.12 each on average. These counts move charge from anions to cations, so they compare only between sites with like neighbours, and to about 0.03 electron. In our tests an imbalance of under 0.2 electron followed the gradient poorly.", "At Ni1, Ni2, Ni3 and Ni4, a coarser mesh of k-points may change the gradient by up to a quarter, or by 0.04 × 10²¹ V/m² where it is small.", "The remaining notes are on the crystal's structure and ground state.", "Learned potentials relaxed some other structures of this formula and put them higher, and DFT didn't calculate them, so one may still be lower."]}, "run_times": {"this_property": ["Our DFT code, r²SCAN single point with electric field gradients (11 atoms, 1,536 k-points): 43 s on 16 vCPUs (AMD EPYC).", "Our DFT code, r²SCAN single point with electric field gradients (11 atoms, 675 k-points): 66 s on 4 vCPUs (AMD EPYC).", "Our DFT code, r²SCAN single point (11 atoms, 675 k-points): 93 s on 4 vCPUs (AMD EPYC).", "Together these used 22 vCPU-minutes."]}}